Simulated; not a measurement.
{"formula": "CaTe", "space_group": "Fm-3m", "property": "relaxed structure and ground state", "method": {"name": "r²SCAN", "program": "dft", "spin_orbit_shift_from": {"band gap": "r²SCAN+SOC", "formation energy": "r²SCAN+SOC"}, "in_general": "The crystal is relaxed with density functional theory in a plane-wave PAW code, using r²SCAN, a meta-GGA functional, with spin. DFT starts from a learned potential's guess (PET-MAD or PET-OMat) where that lies near the starting structure, and from the starting structure too where the guess goes far. A few collinear magnetic orders are tried wherever a moment survives, and the relaxation keeps the starting symmetry unless such an order lowers it. All this is at 0 K, for perfectly ordered crystals, without zero-point energy, spin–orbit coupling, a Hubbard U or long-range dispersion forces."}, "structure": {"cell": {"a": 6.381}, "sites": [["Ca", "4a", 0, 0, 0], ["Te", "4b", 0.5, 0.5, 0.5]], "relaxed_in": "r²SCAN", "starting_structure": "a measured one from the Crystallography Open Database", "before_relaxation": {"space_group": "Fm-3m", "cell": {"a": 6.345}, "sites": [["Ca", "4a", 0, 0, 0], ["Te", "4b", 0.5, 0.5, 0.5]]}}, "values": {"volume_Å3_per_atom": 32.48, "density_g_per_cm3": 4.29, "formation_energy_eV_per_atom": -1.925, "cohesive_energy_eV_per_atom": 4.1, "band_gap_eV": 1.96, "least_direct_gap_eV": 3.06, "formation_energy_with_spin_orbit_eV_per_atom": -1.915, "band_gap_with_spin_orbit_eV": 1.68, "magnetic_order": "none"}, "measured": ["Measured at an unlisted temperature: a = 6.345 Å (Wyckoff, Crystal Structures, volume 1, 1963; COD 9008608). The relaxed volume is 1.7% larger."], "notes_on_the_results": {"notes": ["Relaxed CaTe: space group Fm-3m, 2 atoms in the primitive cell, 32.48 Å³ per atom, 4.29 g/cm³", "Neighbours: Ca has 6 Te at 3.19 Å [CaTe₆ octahedron]. Te has 6 Ca at 3.19 Å.", "Formation energy: −1.925 eV per atom, from fcc Ca (space group Fm-3m) and trigonal Te (space group P3_121).", "Magnetism: no moments survive from a start with parallel spins.", "Band gap (r²SCAN): 1.96 eV, indirect, from Γ to X. The least direct gap is 3.06 eV, at X.", "Band gap in r²SCAN, with spin–orbit coupling: 1.68 eV, against 1.96 eV without it. With it the least direct gap is 2.83 eV.", "In r²SCAN the coupling raises the formation energy by 0.010 eV per atom, to −1.915."]}, "run_times": {"this_calculation": ["r²SCAN single point, 3 runs (2 atoms): from 1 s (8×8×8 k-mesh) to 3 s (5×5×5 k-mesh, spin-polarised) on 4 vCPUs, summing to 5 s.", "r²SCAN relaxation (2 atoms, 5×5×5 k-mesh, 3 steps): 3 s on 4 vCPUs (Intel Xeon).", "r²SCAN single point with band energies, 4 runs (2 atoms, 5×5×5 k-mesh): from 1 s (bands at 13 k-points) to 2 s (bands at 47 k-points) on 4 vCPUs (AMD EPYC), summing to 5 s.", "r²SCAN+SOC single point with band energies, 2 runs (2 atoms, 5×5×5 k-mesh): 4 s (bands at 9 k-points) and 6 s (with a search for the band edges over many further k-points) on 4 vCPUs (AMD EPYC).", "Together these used 92 vCPU-seconds."]}}